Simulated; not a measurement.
{"formula": "C14N4Cl4F6", "space_group": "P-1", "property": "refractive index and optical absorption", "method": {"name": "r²SCAN+rVV10 by independent particles, moved to HSE06's gap, without excitons, local fields, phonons or spin–orbit coupling", "program": "dft", "known_error": "In our tests on three crystals of molecules or rare-gas atoms the refractive index was 6 to 9% too high, partly because their relaxed cells are denser than the measured ones."}, "notes": ["Local fields, which are strong in a molecule or a molecular ion, would lower the index most along its bonds, and can halve the birefringence.", "The onsets rest on HSE06's gap, which is too narrow in such crystals, and leave out excitons, which lower a real edge and so take back much of that error, or reverse it. In our two tests, that gap lay 0.3 and 0.4 eV above the measured edge of absorption.", "Coordinates of k are in the reciprocal axes of the conventional cell.", "The remaining notes are on the crystal's structure and ground state.", "In a crystal of molecules, the gap in r²SCAN+rVV10 was typically 35 to 45% narrower than by G₀W₀ in our tests."], "structure": {"cell": {"a": 4.934, "b": 7.949, "c": 9.805, "alpha": 80.75, "beta": 83.27, "gamma": 77.14}, "sites": [["C", "2i", 0.0097, 0.4457, 0.4496], ["C", "2i", 0.0465, 0.2407, 0.2597], ["C", "2i", 0.06, 0.1319, 0.1436], ["C", "2i", 0.144, 0.6874, 0.5316], ["C", "2i", 0.1851, 0.4646, 0.3263], ["C", "2i", 0.3226, 0.7079, 0.4054], ["C", "2i", 0.3441, 0.5999, 0.3062], ["N", "2i", 0.1258, 0.7904, 0.629], ["N", "2i", 0.2038, 0.3595, 0.2308], ["Cl", "2i", 0.4419, 0.3798, 0.8415], ["Cl", "2i", 0.4908, 0.1323, 0.6169], ["F", "2i", 0.037, 0.0133, 0.8125], ["F", "2i", 0.0962, 0.774, 0.957], ["F", "2i", 0.3204, 0.0867, 0.0873]], "relaxed_in": "r²SCAN+rVV10", "starting_structure": "a measured one from the Crystallography Open Database"}, "values": {"refractive_index_at_long_wavelengths": 1.93, "electronic_permittivity": 3.73, "refractive_index_at_589_nm": 2.08, "refractive_index_at_589_nm_by_polarisation": {"at 48° from a": 1.53, "at 42° from a": 2.17, "at 35° from c": 2.43}, "birefringence_at_long_wavelengths": 0.664, "birefringence_at_589_nm": 0.899, "abbe_number": 6.1, "onset_of_direct_absorption_at_1_per_μm_eV": 2.92, "onset_above_band_gap_eV": 0.19, "onset_of_direct_absorption_at_10_per_μm_eV": 3.05, "direct_absorption_at_589_nm_per_μm": 0, "efficiency_of_an_ideal_solar_cell_0.5_μm_thick_by_direct_absorption_percent": 4.5}, "ground_state": {"method": "r²SCAN+rVV10", "program": "dft", "energy_above_hull_meV_per_atom": 135, "magnetic_order": "none"}, "notes_on_the_results": {"notes": ["Every transition is moved up by 0.69 eV, which makes the least direct gap 2.92 eV, as in HSE06. The band gap in HSE06 is 2.74 eV, and without phonons nothing is absorbed between the two.", "The transition across r²SCAN+rVV10's least direct gap, at a point near k = (0.02, 0.17, 0.25), is weak: its Kane energy 2|p|²/m is 0.07 eV, as a mean over polarisations. The first transition at that point whose mean Kane energy is 1 eV or more lies 0.20 eV higher.", "Some polarisation reaches 1 per μm at 2.92 eV, and at 3.04 eV all of them do, a spread of 0.12 eV. The first polarisation lies at 30° from c and the last at 55° from c, 84° apart.", "Up to 10 eV, the mean ε₂, smoothed by 0.1 eV, has 7 peaks, of which the lowest in energy and the most prominent are 5.7 at 3.2 eV, 4.3 at 3.9 eV, 5.3 at 5.1 eV and 2.1 at 7.0 eV.", "Sunlight (AM1.5G) offers 3.7 mA/cm² above the band gap of 2.74 eV, of which a film 500 nm thick on a mirror, with no reflection at its front, absorbs 2.0 by direct transitions. With only the radiative loss of a perfect absorber with that gap, a film's efficiency would be 4.5%."]}, "run_times": {"this_property": ["HSE06 single point with band energies (28 atoms, 30 k-points, bands at 7 k-points): 33 s on 16 vCPUs (AMD EPYC).", "r²SCAN+rVV10 single point with independent-particle optics (28 atoms, 56 k-points, 154 bands, k·p interpolation between the k-points): 37 s on 16 vCPUs (AMD EPYC).", "r²SCAN+rVV10 single point with independent-particle optics (28 atoms, 56 k-points, 1 k-point for the optics, 40 empty bands): 21 s on 16 vCPUs (AMD EPYC).", "Together these used 24 vCPU-minutes."]}}